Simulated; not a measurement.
{"step": "CoCp(CO)2* + O* → CoCp(CO)* + CO2*", "abbreviations": {"Cp": "cyclopentadienyl, C5H5"}, "face": "Co(0001)", "about": "Part of a network of reactions for the thermal atomic layer deposition of Co on itself. The slab was cut from the crystal at rev-vdW-DF2's lattice (a = 2.478, c = 4.003 Å), and is 6.0 Å thick, with its lowest 50% of atoms held. It's a magnet in rev-vdW-DF2, with up to 1.7 μB on an atom, and the learned potentials that proposed its structures take no spin. In rev-vdW-DF2's tests of this slab with Cl, CO and an adatom, a finer k-mesh than the energies' moved an energy of adsorption by up to 0.02 eV (1.2%), a wider cell (where the site was the same) by 0.01 eV (0.7%), and more held layers by 0.02 eV (0.9%), where the percentages are of those energies' mean size. r²SCAN+rVV10 makes the clean slab a stronger magnet than rev-vdW-DF2 does (1.80 μB an atom against 1.67), and can stand apart on it: counted from CH₄ and H₂, it puts a C atom 0.67 eV higher, against at most 0.13 on the pure metals without spin.", "method": "Plane-wave PAW DFT in our DFT code. rev-vdW-DF2 made the structures and vibrations, from starts that learned potentials proposed, and r²SCAN+rVV10, optB88-vdW and RPBE are single points on those structures. optB88-vdW is close kin to rev-vdW-DF2, so their agreement shows little, and RPBE has no dispersion, so it binds large fragments too weakly. A star marks what is adsorbed. Each fragment is alone in its cell on a clean face, where a film that grows is crowded and rough. Energies are electronic, with no zero-point energy unless they say so. The slab is Co100, with its lowest 50 atoms held, in a cell of 1.33 nm² by 22.5 Å, with a dipole correction. Its k-mesh is 2×2 shifted for structures and 2×2 shifted for energies, which are extrapolated from a Gaussian smearing of 0.2 eV. Each energy had a search for lower electronic states. rev-vdW-DF2's also tested for a magnet, and the other methods have spin only where it found one. Wavenumbers are with the slab held still, so by the reduced mass the stretch of a bond to one of its atoms is too low, by up to about half where that atom is much the lighter. Reactants and products are each at their lowest found, and apart, from runs that aren't among those timed here. For a metal complex that any cycle doses, a whole silane, H2, O2, O3 and N2O, that is only among the forms in which it lands from the gas. Atoms count as bonded within 1.22 times the sum of their covalent radii plus 0.1 Å, and hollows of different stacking aren't told apart.", "search": "The learned potential PET-MAD began 36 scans and 80 guesses with the bonds half made, and refined the lowest. Another learned potential climbed from 32 copies of the lowest tops. DFT tried 2 of the lowest paths, and a lower one may exist. Moves between sites and conformers are taken to be faster than the step. One calculator jumped between all these structures, which is the likely cause of any warning on its trajectory's energy.", "known_errors": ["Against 15 barriers of small molecules on Ru, Rh, Ir and NiAl, derived from measurements (three are those of functionals that match molecular beams, one of them RPBE), the mean absolute error was 0.41 eV (46% of the mean size) in rev-vdW-DF2, 0.50 (55%) in r²SCAN+rVV10, 0.35 (39%) in optB88-vdW and 0.16 (18%) in RPBE. On average rev-vdW-DF2 put the 7 from the gas 0.56 eV (77%) too low, the 5 splittings on the surface 0.29 eV (31%) too low and the 3 recombinations 0.28 eV (22%) too high. In rev-vdW-DF2, 29 differences between them of over 0.2 eV (0.87 on average) were 58% off, and 86% had the right sign. So rev-vdW-DF2 missed our pass mark (0.2 eV and 25%, with differences under 50% off and 85% right in sign). RPBE met it. Trends between faces are barely tested. No measured case had a halogen, a precursor or a large ligand, or was on Mo or a silicide.", "In all 26 whole reactions that were checked against tabulated enthalpies (of metal halides, carbonyls and RuO₄), all four methods put the way from the gaseous precursor to the film too far uphill, by a mean 1.6 to 1.9 eV a molecule (47% to 57% of the mean size). Their spread doesn't show this error, and how it's shared among the steps is unknown.", "A random 162 steps were searched again on PET-MAD alone, about three times as hard and from another seed. In rev-vdW-DF2 its top was over 0.1 eV lower (about 14% of a typical barrier) in 24, and that much higher in 11. Only 10 of the lower ones were converged saddles that lead to the products, and those were at most 0.5 eV lower.", "As a test of the program alone, VASP made r²SCAN+rVV10 single points on the same structures for 1099 steps of smaller fragments without spin. Its barriers differed from our DFT code's by a mean 0.004 eV (0.6% of their mean size), and by at most 0.03."], "outcome": "On the lowest proposed path DFT couldn't converge this step's saddle, so the barrier is only an estimate, which may be too high or too low. The top is no stationary point: DFT relaxed it with its reacting coordinates held where PET-MAD's path was highest, and with springs on any other bond within the adsorbate that was about to part. ", "reaction_energy_eV": {"rev-vdW-DF2": 0.91, "r²SCAN+rVV10": 0.93, "optB88-vdW": 0.82, "RPBE": -0.07, "range": "1.00 eV, 147% of their mean size (0.11 eV without RPBE)", "signs": "differ, but only by RPBE's"}, "in_rev-vdW-DF2": {"apart": {"CoCp(CO)2*": "Co to 3 Co; C to 3 Co (×2); O to 1 Co (×2)", "O*": "O to 3 Co", "CoCp(CO)*": "Co to 3 Co; C to 3 Co; O to 1 Co", "CO2*": "no bond to the slab"}, "at_the_top": {"bonds_to_the_slab_Å": {"Co1–Co(s)": [2.31, 2.4, 2.73], "C12–Co(s)": [1.93], "C14–Co(s)": [1.98, 2.05, 2.16], "O15–Co(s)": [2.08], "O16–Co(s)": [2.03, 2.06]}, "own_bonds_Å": {"Co1–C2": 2.07, "Co1–C4": 2.07, "C2–C4": 1.43, "Co1–C6": 2.1, "C4–C6": 1.43, "Co1–C8": 2.12, "C6–C8": 1.43, "Co1–C10": 2.09, "C2–C10": 1.43, "C8–C10": 1.44, "C12–O13": 1.21, "Co1–C14": 1.82, "C14–O15": 1.24, "C12–O16": 1.34}, "bader_charge_e": -1.17, "bader_charges_e": {"Co1": 0.43, "C2": -0.09, "C4": -0.08, "C6": -0.09, "C8": -0.11, "C10": -0.11, "C12": 1.35, "O13": -1.09, "C14": 0.36, "O15": -1.07, "O16": -1.07}, "work_function_eV": {"clean": 5.22, "with_it": 5.0}, "d_band_centre_of_the_bonded_atoms_when_clean_eV": -1.39, "moment_of_the_cell_μB": {"clean": 165.6, "with_it": 164.27}, "largest_move_of_a_slab_atom_Å": 0.12, "wavenumbers_cm-1": "43 44 54 73 103 124 130 137 157 161 191 256 308 311 336 348 378 443 461 505 566 570 682 804 808 811 827 841 890 911 948 989 997 1038 1044 1107 1242 1328 1336 1400 1405 1452 1642 3116 3131 3141 3146 3155", "structure_Å": "Co1 0.00 0.00 1.93; C2 -0.72 0.63 3.76; H3 -1.78 0.73 3.98; C4 0.06 -0.56 3.92; H5 -0.30 -1.52 4.27; C6 1.39 -0.29 3.47; H7 2.21 -1.00 3.45; C8 1.44 1.07 3.05; H9 2.32 1.60 2.68; C10 0.13 1.64 3.22; H11 -0.15 2.67 2.99; C12 1.80 -3.74 1.80; O13 1.22 -3.93 2.84; C14 -1.33 -1.18 1.51; O15 -2.22 -1.83 2.07; O16 3.00 -3.17 1.66; Co(s) 1.21 0.07 -0.04; Co(s) -0.10 -2.02 0.10; Co(s) -1.41 0.10 -0.01; Co(s) 1.09 -4.23 0.07; Co(s) -2.63 -2.11 0.05; Co(s) 3.66 -4.23 0.06; Co(s) 2.40 -2.04 0.05"}}, "notes": ["Whatever has over nine atoms other than H is in a wider cell than the rest. Each energy is taken against its own cell's clean slab.", "In r²SCAN+rVV10 the top lies below the reactants or the products, so the barrier is only the rise to the higher of those."], "doubts": ["Some of these results are doubtful; see the notes after them."], "notes_on_the_results": {"doubts": ["CoCp(CO)2* changes the cell's moment by -2.1 μB in rev-vdW-DF2, but by +0.0 in r²SCAN+rVV10, so their magnetic states may differ.", "The top changes the cell's moment by -1.3 μB in rev-vdW-DF2, but by +0.8 in r²SCAN+rVV10, so their magnetic states may differ."]}, "run_times": ["a search for a fragment's poses with the learned potential PET-MAD (115 atoms): 2,870 s on 16 vCPUs (Intel Xeon).", "a search for a step's saddles with the learned potential PET-MAD (116 atoms): 6,799 s on 16 vCPUs (AMD EPYC).", "rev-vdW-DF2 search for a saddle and its ends in our DFT code, with the learned potential PET-MAD choosing the steps (116 atoms): 23,844 s on 16 vCPUs (Intel Xeon).", "rev-vdW-DF2 relaxation of a slab in our DFT code (100 atoms): 225 s on 16 vCPUs (AMD EPYC).", "rev-vdW-DF2 single point on a slab in our DFT code, with a search for lower electronic states, 3 runs (100 to 116 atoms): 259 to 1,097 s each on 16 vCPUs (AMD EPYC, Intel Xeon).", "r²SCAN+rVV10 single point on a slab in our DFT code, with a search for lower electronic states, 2 runs (100 to 116 atoms): 455 to 1,740 s each on 16 vCPUs (AMD EPYC, Intel Xeon).", "optB88-vdW single point on a slab in our DFT code, with a search for lower electronic states, 2 runs (100 to 116 atoms): 285 to 405 s each on 16 vCPUs (AMD EPYC).", "RPBE single point on a slab in our DFT code, with a search for lower electronic states, 2 runs (100 to 116 atoms): 258 to 281 s each on 16 vCPUs (AMD EPYC).", "searches for saddles and their ends with a learned potential, and not DFT (116 atoms): 27 s on one shared H100.", "rev-vdW-DF2 force constants of an adsorbate by finite differences in our DFT code, 3 runs (116 atoms): 1,925 to 3,262 s each on 16 vCPUs (AMD EPYC, Intel Xeon)."]}